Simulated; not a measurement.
{"material": "amorphous Si₀.₈Ca₀.₂O₁.₈ on 4H-SiC", "family": "amorphous insulators on GaN and silicon carbide", "design": {"channel": "4H-SiC", "host": "Si", "guest": "Ca", "share": 0.2, "nitrogen": 0}, "what": "one cell of amorphous Si₀.₈Ca₀.₂O₁.₈", "formula": "Ca8O72Si32", "method": "Quenched from the melt with the learned potential PET-MAD, which also gave the vibrations, and relaxed with its cell in r²SCAN (our DFT code). The gap with vibrations is from one snapshot, so its difference from the gap at rest is noisy. A gap is at Γ. It passes over one filled level for every 20 anions, and up to as many empty ones that are spread over fewer than ten atoms. The optical permittivity is from r²SCAN in VASP.", "check_against_measurements": {"summary": "Barriers for holes were compared with 18 photoemission values from three groups, mostly of simple oxides on GaN. A change of insulator within one group's values was 0.63 eV off, against 1.03 eV for predicting no change, but among the metal oxides alone it was hardly better than predicting no change. Barriers for electrons failed the same check (1.6 eV off, no better than no change), and oxynitrides, the interface's own dipole and the other properties are unchecked.", "properties": {"barrier for holes": {"bar": "missed, with an error in a change of 0.63 eV, where 0.5 was allowed and predicting no change gives 1.03", "least_change_taken_as_resolved": "0.65 eV"}}, "failed": {"barrier for electrons": "an error in a change of 1.63 eV, against a bar of 0.50 and 1.60 for predicting no change"}}, "known_limit": "Against 12 measured cases on GaN and SiC, ten of this method's conduction edges were within about 0.8 eV, as often high as low. MgO's was about 3 eV too low, and that of an oxide of Al and Ti 1.5 eV too high. So a change in the barrier for electrons between insulators was no better than predicting none.", "caveats": ["By our own rule, a cell is partly crystallised if its cations' strongest Bragg peak is over half a perfect crystal's. Glassy ones have 0.15 to 0.4 of it, and some lie between.", "The hybrid's gaps of these glasses can miss those of real films by about 2 eV either way. Silica's is 9.9 eV against a measured 8.9 (Afanas'ev and Stesmans, 2000), and MgO's barriers on GaN are 2.3 eV for holes and 0.1 for electrons, against a measured 1.2 and 2.8 (Supardan and colleagues, 2019)."], "quench_ps": 13.8, "partly_crystallised": false, "density_g_cm3": 2.233, "optical_permittivity_zz": 2.188, "gap_ev": {"r2scan": 4.959, "hse06": 6.009, "dielectric_dependent_pbe0": 8.796, "dielectric_dependent_pbe0_with_vibrations": 8.372}, "cations": {"Ca": {"anions_around": 5.25, "median_bond_angstrom": 2.341}, "Si": {"anions_around": 4.0, "median_bond_angstrom": 1.623}}, "largest_force_left_ev_angstrom": 0.024, "structure_from_learned_potential": {"lattice_angstrom": [[12.032, 0.0, 0.0], [0.0, 12.032, 0.0], [0.0, 0.0, 12.032]], "sites_fractional": [["O", 0.099, 0.5314, 0.9606], ["O", 0.8138, 0.1769, 0.2978], ["O", 0.0746, 0.011, 0.6191], ["Si", 0.9209, 0.6895, 0.1899], ["Si", 0.226, 0.7724, 0.7417], ["O", 0.5799, 0.3491, 0.6627], ["O", 0.0412, 0.9876, 0.0607], ["Si", 0.0084, 0.4914, 0.0502], ["Si", 0.5144, 0.7168, 0.4148], ["O", 0.3935, 0.6886, 0.364], ["Ca", 0.6421, 0.4925, 0.2473], ["O", 0.6066, 0.6269, 0.3826], ["O", 0.0884, 0.2399, 0.9595], ["Si", 0.8417, 0.2883, 0.3749], ["Si", 0.6375, 0.0265, 0.647], ["Si", 0.8188, 0.2131, 0.6324], ["Si", 0.0394, 0.8813, 0.6026], ["O", 0.2688, 0.561, 0.233], ["Si", 0.6875, 0.6468, 0.7297], ["O", 0.2859, 0.2882, 0.8855], ["O", 0.6246, 0.5128, 0.0489], ["O", 0.4925, 0.7441, 0.544], ["Si", 0.343, 0.398, 0.9401], ["Si", 0.3343, 0.7701, 0.0631], ["O", 0.1644, 0.2068, 0.3865], ["O", 0.7002, 0.0875, 0.1094], ["O", 0.9137, 0.2202, 0.0811], ["Ca", 0.7564, 0.7439, 0.3706], ["O", 0.7853, 0.8741, 0.4887], ["O", 0.4753, 0.3859, 0.9308], ["O", 0.6321, 0.9608, 0.9323], ["O", 0.1358, 0.4169, 0.4647], ["O", 0.9225, 0.1512, 0.6953], ["O", 0.5231, 0.1743, 0.1981], ["O", 0.2536, 0.6747, 0.0137], ["Si", 0.5762, 0.9677, 0.3982], ["Si", 0.0696, 0.7985, 0.3556], ["O", 0.7542, 0.135, 0.8996], ["O", 0.7666, 0.3886, 0.3376], ["O", 0.4614, 0.4462, 0.2419], ["O", 0.3182, 0.1411, 0.2464], ["Si", 0.2856, 0.6842, 0.2887], ["O", 0.9401, 0.7914, 0.1055], ["O", 0.9209, 0.8593, 0.6632], ["O", 0.6378, 0.3002, 0.0609], ["O", 0.5228, 0.1378, 0.975], ["Si", 0.1883, 0.1955, 0.882], ["Si", 0.3391, 0.4453, 0.2001], ["O", 0.9588, 0.7209, 0.3171], ["O", 0.3486, 0.7328, 0.7045], ["Si", 0.2178, 0.2286, 0.2676], ["O", 0.1684, 0.6997, 0.3564], ["O", 0.4665, 0.0241, 0.3453], ["O", 0.4586, 0.7563, 0.028], ["O", 0.8348, 0.9391, 0.9984], ["Ca", 0.4719, 0.3839, 0.52], ["Si", 0.0524, 0.137, 0.6606], ["O", 0.1003, 0.8932, 0.2741], ["Ca", 0.0952, 0.4952, 0.3104], ["O", 0.5543, 0.065, 0.7487], ["O", 0.0014, 0.5862, 0.151], ["Si", 0.7931, 0.8447, 0.6158], ["O", 0.0323, 0.8428, 0.4751], ["O", 0.5703, 0.8349, 0.3701], ["O", 0.7046, 0.918, 0.6923], ["O", 0.2842, 0.8939, 0.0252], ["O", 0.4501, 0.2417, 0.4011], ["O", 0.3142, 0.4164, 0.07], ["O", 0.238, 0.8879, 0.8115], ["O", 0.5767, 0.9983, 0.5297], ["Si", 0.0392, 0.2519, 0.0875], ["Si", 0.2065, 0.5967, 0.9163], ["Si", 0.5986, 0.4043, 0.9793], ["Si", 0.744, 0.0305, 0.9743], ["O", 0.7144, 0.6926, 0.8521], ["O", 0.2525, 0.3575, 0.2608], ["Ca", 0.7705, 0.6103, 0.0028], ["Si", 0.6806, 0.3926, 0.7312], ["O", 0.7929, 0.6536, 0.1939], ["Ca", 0.8482, 0.2899, 0.9195], ["O", 0.1299, 0.191, 0.1703], ["Si", 0.2946, 0.9588, 0.9075], ["O", 0.1373, 0.1682, 0.7612], ["O", 0.5499, 0.6642, 0.7296], ["O", 0.7953, 0.3174, 0.7159], ["Ca", 0.5526, 0.7869, 0.8812], ["Si", 0.4428, 0.1521, 0.3077], ["O", 0.6794, 0.0107, 0.3213], ["Si", 0.9318, 0.9282, 0.0949], ["O", 0.7179, 0.1283, 0.627], ["O", 0.2443, 0.0806, 0.9289], ["O", 0.7177, 0.5196, 0.7042], ["O", 0.8339, 0.2529, 0.5064], ["O", 0.2982, 0.5071, 0.8751], ["O", 0.0663, 0.231, 0.568], ["O", 0.6789, 0.3909, 0.8704], ["Si", 0.5906, 0.1784, 0.086], ["O", 0.9774, 0.3129, 0.3674], ["O", 0.8626, 0.9755, 0.2059], ["O", 0.415, 0.5417, 0.5934], ["Si", 0.4448, 0.6594, 0.6386], ["Si", 0.771, 0.0658, 0.2415], ["Ca", 0.1886, 0.9945, 0.1616], ["O", 0.4269, 0.9634, 0.8795], ["O", 0.8928, 0.47, 0.9912], ["O", 0.17, 0.6749, 0.8146], ["Si", 0.5359, 0.0431, 0.8792], ["O", 0.1388, 0.8022, 0.6466], ["O", 0.7523, 0.7157, 0.6336], ["O", 0.3024, 0.7781, 0.1945], ["O", 0.0568, 0.386, 0.121], ["Si", 0.0859, 0.2965, 0.4536]]}, "structure_after_r2scan": {"lattice_angstrom": [[12.207, 0.152, -0.183], [0.152, 12.095, -0.479], [-0.183, -0.479, 11.967]], "sites_fractional": [["O", 0.1137, 0.5319, 0.9525], ["O", 0.7792, 0.1643, 0.3041], ["O", 0.0572, 0.0093, 0.6228], ["Si", 0.9331, 0.7061, 0.167], ["Si", 0.2259, 0.7662, 0.7405], ["O", 0.562, 0.3406, 0.6937], ["O", 0.044, 0.0022, 0.072], ["Si", 0.0233, 0.4937, 0.0366], ["Si", 0.5132, 0.7202, 0.4076], ["O", 0.3896, 0.6906, 0.363], ["Ca", 0.6304, 0.4699, 0.2678], ["O", 0.6083, 0.6385, 0.3612], ["O", 0.0986, 0.2402, 0.9564], ["Si", 0.8323, 0.2724, 0.3787], ["Si", 0.642, 0.0245, 0.6461], ["Si", 0.8137, 0.2164, 0.6372], ["Si", 0.0297, 0.878, 0.6093], ["O", 0.2662, 0.5694, 0.2214], ["Si", 0.6798, 0.6471, 0.7423], ["O", 0.2904, 0.2871, 0.8748], ["O", 0.6264, 0.5044, 0.0779], ["O", 0.502, 0.7433, 0.5411], ["Si", 0.3462, 0.393, 0.9443], ["Si", 0.3326, 0.7821, 0.0711], ["O", 0.1759, 0.2165, 0.3842], ["O", 0.6987, 0.0766, 0.1047], ["O", 0.9257, 0.2322, 0.0773], ["Ca", 0.7386, 0.7646, 0.3233], ["O", 0.7753, 0.8332, 0.4872], ["O", 0.4772, 0.3765, 0.9479], ["O", 0.6375, 0.9545, 0.9208], ["O", 0.0893, 0.4132, 0.4513], ["O", 0.9273, 0.1742, 0.6998], ["O", 0.533, 0.1783, 0.2002], ["O", 0.2517, 0.6944, 0.0038], ["Si", 0.5721, 0.9693, 0.3895], ["Si", 0.0681, 0.8087, 0.3563], ["O", 0.7529, 0.1301, 0.9013], ["O", 0.7735, 0.3812, 0.3429], ["O", 0.4554, 0.4424, 0.2359], ["O", 0.3287, 0.161, 0.2425], ["Si", 0.282, 0.6926, 0.2857], ["O", 0.968, 0.8017, 0.0906], ["O", 0.9142, 0.8544, 0.664], ["O", 0.6432, 0.2917, 0.0666], ["O", 0.5233, 0.131, 0.9744], ["Si", 0.1963, 0.195, 0.8768], ["Si", 0.3331, 0.4484, 0.1991], ["O", 0.9629, 0.7377, 0.299], ["O", 0.3439, 0.7408, 0.6862], ["Si", 0.2255, 0.245, 0.2688], ["O", 0.1675, 0.7085, 0.3536], ["O", 0.4726, 0.0406, 0.3389], ["O", 0.4568, 0.7578, 0.05], ["O", 0.8454, 0.941, 0.9875], ["Ca", 0.4471, 0.3707, 0.5579], ["Si", 0.0504, 0.1408, 0.6565], ["O", 0.1034, 0.9104, 0.2961], ["Ca", 0.0965, 0.5102, 0.3088], ["O", 0.5526, 0.0594, 0.7449], ["O", 0.0089, 0.5947, 0.1367], ["Si", 0.7888, 0.8259, 0.617], ["O", 0.0263, 0.8355, 0.48], ["O", 0.547, 0.8399, 0.3631], ["O", 0.7047, 0.9151, 0.6851], ["O", 0.298, 0.912, 0.0395], ["O", 0.4615, 0.2589, 0.4044], ["O", 0.3031, 0.403, 0.0705], ["O", 0.2397, 0.872, 0.8316], ["O", 0.5848, 0.0053, 0.5217], ["Si", 0.0495, 0.261, 0.0837], ["Si", 0.2158, 0.5977, 0.9107], ["Si", 0.599, 0.398, 0.9981], ["Si", 0.7476, 0.0249, 0.966], ["O", 0.7044, 0.6845, 0.872], ["O", 0.2511, 0.3753, 0.2718], ["Ca", 0.767, 0.576, 0.9975], ["Si", 0.6676, 0.3929, 0.7491], ["O", 0.8057, 0.6811, 0.1576], ["Ca", 0.8577, 0.2781, 0.9128], ["O", 0.139, 0.2044, 0.1686], ["Si", 0.3027, 0.9583, 0.9152], ["O", 0.1432, 0.1681, 0.7537], ["O", 0.5461, 0.681, 0.7337], ["O", 0.7816, 0.3204, 0.7249], ["Ca", 0.5516, 0.7817, 0.9086], ["Si", 0.4517, 0.1674, 0.3056], ["O", 0.6787, 0.9784, 0.307], ["Si", 0.9401, 0.9344, 0.0886], ["O", 0.725, 0.1225, 0.6389], ["O", 0.2548, 0.083, 0.9209], ["O", 0.6943, 0.5156, 0.7141], ["O", 0.8205, 0.2511, 0.5123], ["O", 0.3142, 0.5064, 0.8861], ["O", 0.0692, 0.2208, 0.5594], ["O", 0.679, 0.4003, 0.8897], ["Si", 0.5944, 0.1739, 0.086], ["O", 0.9642, 0.2553, 0.3634], ["O", 0.8624, 0.9705, 0.2001], ["O", 0.4235, 0.5474, 0.5871], ["Si", 0.4487, 0.6692, 0.6325], ["Si", 0.7606, 0.0495, 0.2368], ["Ca", 0.186, 0.0023, 0.1825], ["O", 0.4315, 0.9542, 0.8776], ["O", 0.9127, 0.4607, 0.9712], ["O", 0.1864, 0.6577, 0.7979], ["Si", 0.5369, 0.0342, 0.8731], ["O", 0.1295, 0.8046, 0.6587], ["O", 0.7549, 0.7064, 0.6584], ["O", 0.292, 0.7887, 0.2002], ["O", 0.0685, 0.3968, 0.1165], ["Si", 0.0712, 0.2841, 0.4448]]}, "run_times": ["r²SCAN and HSE06 on the channel's crystal in our DFT code (8 atoms): 8 s on 16 vCPUs (Intel Xeon).", "melt, quench and vibrations of the glass with PET-MAD, 6 runs (112 atoms): 963 to 2,879 s each on 4 vCPUs (AMD EPYC, Intel Xeon).", "r²SCAN relaxation of the glass in our DFT code, 6 runs (112 atoms): 143 to 340 s each on 16 vCPUs (AMD EPYC).", "levels of the glass in our DFT code, once with HSE06 and twice with dielectric-dependent PBE0, 6 runs (112 atoms): 212 to 683 s each on 16 vCPUs (AMD EPYC, Intel Xeon).", "melt and quench of the insulator on the channel with PET-MAD, 10 runs (292 atoms): 801 to 4,091 s each on 16 vCPUs (AMD EPYC, Intel Xeon).", "r²SCAN relaxation of the stack in our DFT code, 10 runs (388 atoms): 167 to 301 s each on 16 vCPUs (AMD EPYC)."]}